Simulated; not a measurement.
{"formula": "Hg3SiO2F6", "space_group": "P-3m1", "property": "band gap", "method": {"name": "HSE06, without phonons or spin–orbit coupling, but for the values that name the coupling", "program": "dft", "known_error": "In our tests on 150 semiconductors to which it gave 1 to 4 eV, HSE06 missed the measured gap by 0.3 eV on average, and was up to about 1 eV too narrow in ionic ones."}, "notes": ["The change that spin–orbit coupling makes to the gap is from HSE06 made self-consistent with it.", "In our tests on 16 gaps under 4 eV, HSE06 with the coupling was 0.2 eV narrower than measured on average, and it can be 1 eV narrower in an ionic crystal."], "structure": {"cell": {"a": 6.755, "c": 4.601}, "sites": [["Hg", "3e", 0.5, 0, 0], ["Si", "1b", 0, 0, 0.5], ["O", "2d", "1/3", "2/3", 0.1341], ["F", "6i", 0.1193, 0.8807, 0.7096]], "relaxed_in": "r²SCAN+rVV10", "starting_structure": "a calculated one, made by putting other elements into a structure from the Materials Project or the Crystallography Open Database and relaxing it with the learned potential PET-OMat"}, "values": {"band_gap_eV": 3.8, "gap_type": "indirect", "valence_top_at": "A", "conduction_bottom_at": "Γ", "least_direct_gap_eV": 3.89, "least_direct_gap_at": "Γ", "band_gap_with_spin_orbit_eV": 3.7, "gap_type_with_spin_orbit": "indirect, but nearly direct", "least_direct_gap_with_spin_orbit_eV": 3.72}, "ground_state": {"method": "r²SCAN+rVV10", "program": "dft", "energy_above_hull_meV_per_atom": 0, "band_gap_eV": 2.56, "band_gap_with_spin_orbit_eV": 2.47, "magnetic_order": "none"}, "run_times": {"this_property": ["HSE06 single point with band energies (12 atoms, 60 k-points, bands at 3 k-points): 14 s on 16 vCPUs (AMD EPYC).", "HSE06 single point (12 atoms, 36 k-points): 10 s on 16 vCPUs (AMD EPYC).", "HSE06+SOC single point (12 atoms, 36 k-points): 1.9 min on 16 vCPUs (Intel Xeon).", "Together these used 36 vCPU-minutes."]}}